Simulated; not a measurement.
{"title": "NH₃(g) + H* → NH₂* + H₂(g), at a surface Al atom on H-covered AlN(0001)", "sort": "exchange with a surface group", "process": "epitaxy on AlN from the vapour, or its doping, pretreatment or contamination", "equation": "NH₃(g) + H* → NH₂* + H₂(g)", "surface": "H-covered AlN(0001): the face that ends in Al. Three top atoms in four bear H. The site is two neighbouring top atoms (Al and Al), which each bear H. The step takes place at the first of those two atoms. In the equation, * marks a group on the surface.", "molecules": ["ammonia"], "series": [{"series": "exchange with a surface group, as the crystal changes (reaction: NH₃(g) + H* → NH₂* + H₂(g); face: (0001); cover of the other sites: H; other atom's group: H)", "what_changes": "the crystal", "here": "AlN, at a surface Al atom, with one top atom in four uncovered"}, {"series": "exchange with a surface group, as the reaction changes (crystal: AlN; face: (0001); cover of the other sites: H; other atom's group: H; at a surface Al atom, with one top atom in four uncovered)", "what_changes": "the reaction", "here": "NH₃(g) + H* → NH₂* + H₂(g)"}], "method": {"slab": "The slab has 8 atomic layers, and was built at the bulk's r²SCAN+rVV10 lattice constants. Its lowest two layers are held, as is the underside's ending of H on three dangling bonds in four and BF₃ on the fourth. The top's reconstruction and cover were chosen, and weren't tested against others. For this record DFT relaxed all but the 45 held atoms of the slab's 126 (Al₄₈B₃N₄₈H₁₈F₉), in a periodic cell of 10.75 by 10.75 Å at 120° (1.00 nm²) that is 25 Å high.", "dft": "Plane-wave PAW DFT in our DFT code, with a cutoff of 570 eV (around which the plane waves fade out), a 2×2 mesh of k-points shifted from Γ by 0.5 and 0.5 of a step, Gaussian smearing of 0.02 eV and a dipole correction. Each gas is one molecule in a box, at the same cutoff. Structures were converged on r²SCAN+rVV10's own forces, to 0.03 eV/Å unless a doubt says otherwise, by our optimiser, in which a learned potential only chooses the next point. Each energy is then a single point with a search for lower electronic states, magnetic ones included. The values in HSE06-D3(BJ), rev-vdW-DF2, RPBE and ωB97M-V are such single points on r²SCAN+rVV10's structures, and not those methods' own minima or saddles. RPBE has no dispersion term, so can put a state that dispersion binds, as it does a large adsorbed molecule, far too high.", "search": "Paths were searched with the potential PET-MAD (PET-MAD-S 1.6, learned from r²SCAN without spin), with D3(BJ) added. From 1 choice of reacting atoms it relaxed 112 poses with the bonds half made, tried to climb from 16 of them to saddles, and drove the bonds from 10 other starts, and found 18 paths, repeats included. 2 of the lowest paths were then tried in DFT. The record gives one that runs downhill from the gas if there is one, and otherwise the lowest, preferring those without side reactions. Each saddle has a negative curvature in DFT, and was followed down on both sides. A lower path, or another reaction altogether, may exist. Any barrier between the gas and the path's start wasn't searched for in DFT.", "zero_point_terms": "They are harmonic, from the vibrations of 9 atoms at and around the reacting bonds, with all the others held. Each is for r²SCAN+rVV10's own states, and needn't suit a method whose value is between others.", "warnings": "The optimiser's points go through the program's interface for dynamics, which can warn of a trajectory's energy whenever the search jumps to an unrelated structure. A real change of electronic state at a given structure shows against its single point, and is then listed as a doubt."}, "known_errors": ["This sort of step hasn't been checked against measurements. Where 17 of our saddles' energies from the gas were set against experiments, mostly for small molecules on silicon and metals, r²SCAN+rVV10 was off by 0.38 eV on average (70% of their mean size), and too low in 16. On the same structures the error was 0.30 eV (55%) in rev-vdW-DF2, 0.28 eV (51%) in RPBE.", "In 94 random steps of this kind, a second search with two to four times the tries found a path more than 0.1 eV lower, or one with no barrier, in 6, where barriers averaged 1.0 eV. Six slower ones hadn't ended, and neither search can find a mechanism that wasn't among its routes.", "On our structures, mostly of non-metals, VASP's single points repeated 133 of r²SCAN+rVV10's barriers to 0.008 eV on average (1% of their mean size), and 159 reaction energies to 0.012 eV (1%). A finer k-mesh moved such values by under 0.01 eV on average (under 1%), and by 0.17 eV at most.", "Energies are electronic ones, extrapolated to no smearing, with no zero-point, thermal or entropy terms and no spin–orbit coupling. They hold for this slab and coverage, and the slab's size wasn't varied for this case."], "reacting_bonds": {"site_and_mechanism": "the molecule's H atom bonds to the surface group's H atom, and the rest of the molecule stays on the surface", "bonds_to_form": ["H128–H125"], "bonds_to_break": ["N127–H128", "Al6–H125"], "pairs_that_the_search_drew_together": ["N127–Al6"]}, "outcome": "One saddle was found on the path.", "values": [{"quantity": "barrier", "definition": "The energy of the saddle less that of the path's start.", "eV": {"r²SCAN+rVV10": 1.47, "HSE06-D3(BJ)": 1.53, "rev-vdW-DF2": 1.4, "RPBE": 1.39, "ωB97M-V": 1.52}, "agreement": "The slab's 4 methods with dispersion span 0.13 eV, or 9% of r²SCAN+rVV10's value.", "zero_point_term_to_add_eV": {"r²SCAN+rVV10": -0.13}}, {"quantity": "saddle's energy from the gas", "definition": "The energy of the saddle less that of the reactants apart. It's negative where the saddle lies below the gas's level.", "eV": {"r²SCAN+rVV10": -1.27, "HSE06-D3(BJ)": -1.2, "rev-vdW-DF2": -1.12, "RPBE": -0.59, "ωB97M-V": -1.21}, "agreement": "The slab's 4 methods with dispersion agree on the sign, and span 0.15 eV, or 12% of r²SCAN+rVV10's value. RPBE, without dispersion, has the same sign as r²SCAN+rVV10.", "zero_point_term_to_add_eV": {"r²SCAN+rVV10": 0.01}}, {"quantity": "reverse barrier", "definition": "The energy of the saddle less that of the path's end.", "eV": {"r²SCAN+rVV10": 0.68, "HSE06-D3(BJ)": 0.69, "rev-vdW-DF2": 0.66, "RPBE": 0.63, "ωB97M-V": 0.69}, "agreement": "The slab's 4 methods with dispersion span 0.03 eV, or 4% of r²SCAN+rVV10's value.", "zero_point_term_to_add_eV": {"r²SCAN+rVV10": -0.01}}, {"quantity": "adsorption energy", "definition": "The energy of the path's start less that of the reactants apart. It's negative where the gas binds, before it reacts. Only places near the reacting sites were searched.", "eV": {"r²SCAN+rVV10": -2.74, "HSE06-D3(BJ)": -2.74, "rev-vdW-DF2": -2.52, "RPBE": -1.97, "ωB97M-V": -2.73}, "agreement": "The slab's 4 methods with dispersion agree on the sign, and span 0.22 eV, or 8% of r²SCAN+rVV10's value. RPBE, without dispersion, has the same sign as r²SCAN+rVV10.", "zero_point_term_to_add_eV": {"r²SCAN+rVV10": 0.14}}, {"quantity": "reaction energy", "definition": "The energy of the products apart less that of the reactants apart. It's negative where the step releases energy. The surface after was relaxed from this path's end, and may not be in its lowest form.", "eV": {"r²SCAN+rVV10": -1.56, "HSE06-D3(BJ)": -1.47, "rev-vdW-DF2": -1.46, "RPBE": -1.11, "ωB97M-V": -1.5}, "agreement": "The slab's 4 methods with dispersion agree on the sign, and span 0.10 eV, or 6% of r²SCAN+rVV10's value. RPBE, without dispersion, has the same sign as r²SCAN+rVV10.", "zero_point_term_to_add_eV": {"r²SCAN+rVV10": -0.1}}, {"quantity": "reaction energy before anything leaves", "definition": "The energy of the path's end less that of the reactants apart.", "eV": {"r²SCAN+rVV10": -1.95, "HSE06-D3(BJ)": -1.89, "rev-vdW-DF2": -1.77, "RPBE": -1.22, "ωB97M-V": -1.9}, "agreement": "The slab's 4 methods with dispersion agree on the sign, and span 0.18 eV, or 9% of r²SCAN+rVV10's value. RPBE, without dispersion, has the same sign as r²SCAN+rVV10.", "zero_point_term_to_add_eV": {"r²SCAN+rVV10": 0.02}}, {"quantity": "desorption energy of what leaves", "definition": "The energy of the products apart less that of the path's end. It includes the surface's relaxation afterwards, and no barrier to it was searched for.", "eV": {"r²SCAN+rVV10": 0.39, "HSE06-D3(BJ)": 0.42, "rev-vdW-DF2": 0.31, "RPBE": 0.11, "ωB97M-V": 0.4}, "agreement": "The slab's 4 methods with dispersion agree on the sign, and span 0.11 eV, or 28% of r²SCAN+rVV10's value. RPBE, without dispersion, has the same sign as r²SCAN+rVV10.", "zero_point_term_to_add_eV": {"r²SCAN+rVV10": -0.12}}], "rate_constants": {"about": "log₁₀ of rates in s⁻¹ over one saddle at one site, by harmonic transition-state theory. Each takes its method's energies, and r²SCAN+rVV10's quantum vibrations of the atoms that the zero-point terms cover, with those under 50 cm⁻¹ raised to that. The spread is that of the methods with dispersion. It isn't the whole error, since tunnelling, other paths, anharmonic motion and the other atoms' entropy are left out. None is given where a barrier is too low for the theory, or from a molecule that the method binds by under 3kT. They haven't been checked against measurements, and aren't rates of growth or etching.", "tables": [{"of": "From the path's start over the saddle. The molecule can desorb instead, so this doesn't rank gases by how readily they react.", "rates": [{"celsius": 1100, "log10_per_second": {"r²SCAN+rVV10": 8.2, "HSE06-D3(BJ)": 8.0, "rev-vdW-DF2": 8.5, "RPBE": 8.5, "ωB97M-V": 8.0}, "spread_in_decades": 0.5}, {"celsius": 1350, "log10_per_second": {"r²SCAN+rVV10": 9.0, "HSE06-D3(BJ)": 8.8, "rev-vdW-DF2": 9.3, "RPBE": 9.3, "ωB97M-V": 8.9}, "spread_in_decades": 0.5}, {"celsius": 1600, "log10_per_second": {"r²SCAN+rVV10": 9.6, "HSE06-D3(BJ)": 9.5, "rev-vdW-DF2": 9.8, "RPBE": 9.9, "ωB97M-V": 9.5}, "spread_in_decades": 0.3}]}]}, "states": {"about": "All of these are r²SCAN+rVV10's, unless a key names another method. An atom's number is its place in the cell, and a bonded neighbour is any atom within about 1.3 times the sum of the covalent radii, which at a saddle can be a mere contact. Energies count from the surface before the step, with any arriving gas far away. An imaginary wavenumber is from DFT's curvature along a direction that the optimiser's model gave, so its size is a lower limit. Stiff vibrations are the harmonic ones above 1300 cm⁻¹, of the atoms around the reacting bonds alone. A slab's gap and edges are those of the whole thin slab at its k-points, surface states and underside included, so they aren't the material's own. Those points omit Γ, so they can overstate even the slab's gap, and serve only to compare states. Where a molecule has no bound empty level, its LUMO is a state of its box. The dipole is the whole cell's, and is positive where its positive end is on top.", "in_order": [{"state": "the surface before the step", "is": "a minimum", "lengths_Å": {"Al6–H125": 1.58}, "stiff_vibrations_per_cm": [1946], "bonded_neighbours_Å": {"Al6": "H125 1.58, N17 1.91, N16 1.93, N20 1.93", "H125": "Al6 1.58"}, "bader_charges_e": {"Al6": 2.44, "H125": -0.74}, "gap_eV": {"r²SCAN+rVV10": 4.08, "HSE06-D3(BJ)": 4.86}, "band_edges_from_the_vacuum_eV": {"r²SCAN+rVV10": {"highest_filled": -8.15, "lowest_empty": -4.07}, "HSE06-D3(BJ)": {"highest_filled": -8.65, "lowest_empty": -3.79}}, "dipole_e_Å": -0.35}, {"state": "the arriving gas", "is": "a molecule of NH₃", "lengths_Å": {"N127–H128": 1.01}, "stiff_vibrations_per_cm": [1670, 1670, 3475, 3593, 3595], "bonded_neighbours_Å": {"N127": "H130 1.01, H128 1.01, H129 1.01", "H128": "N127 1.01"}, "bader_charges_e": {"N127": -1.05, "H128": 0.35}, "homo_lumo_gap_eV": {"r²SCAN+rVV10": 6.24, "HSE06-D3(BJ)": 6.76}}, {"state": "the path's start", "is": "a minimum", "energy_eV": -2.74, "lengths_Å": {"H128–H125": 2.18, "N127–H128": 1.02, "Al6–H125": 1.59, "N127–Al6": 3.6}, "stiff_vibrations_per_cm": [1336, 1619, 1621, 1876, 3351, 3444, 3447], "bonded_neighbours_Å": {"Al6": "H125 1.59, N17 1.90, N16 1.91, N20 1.92", "H125": "Al6 1.59", "N127": "H129 1.02, H128 1.02, H130 1.02, Al1 1.96", "H128": "N127 1.02"}, "bader_charges_e": {"Al6": 2.44, "H125": -0.76, "N127": -1.34, "H128": 0.45, "sum over the atoms from the gas": 0.0}, "gap_eV": {"r²SCAN+rVV10": 4.35, "HSE06-D3(BJ)": 5.14}, "dipole_e_Å": 0.18, "other_bonds_since_the_reactants": "Al1–N127 formed"}, {"state": "the saddle", "is": "a saddle", "energy_eV": -1.27, "lengths_Å": {"H128–H125": 0.77, "N127–H128": 2.19, "Al6–H125": 2.03, "N127–Al6": 2.71}, "angles_deg": {"N127–H128–H125": 157, "Al6–H125–H128": 75}, "imaginary_wavenumber_per_cm": 135, "stiff_vibrations_per_cm": [1562, 3466, 3553, 3902], "bonded_neighbours_Å": {"Al6": "N16 1.84, N17 1.85, N20 1.91, H128 1.98", "H125": "H128 0.77", "N127": "H130 1.01, H129 1.02, Al1 1.84", "H128": "H125 0.77, Al6 1.98"}, "bader_charges_e": {"Al6": 2.49, "H125": -0.07, "N127": -1.56, "H128": 0.02}, "gap_eV": {"r²SCAN+rVV10": 4.02, "HSE06-D3(BJ)": 4.83}, "dipole_e_Å": 0.09, "other_bonds_since_the_reactants": "Al1–N127 formed"}, {"state": "the path's end", "is": "a minimum", "energy_eV": -1.95, "lengths_Å": {"H128–H125": 0.76, "N127–H128": 4.77, "Al6–H125": 3.92, "N127–Al6": 2.01}, "stiff_vibrations_per_cm": [1550, 3384, 3486, 4090], "bonded_neighbours_Å": {"Al6": "N16 1.87, N17 1.88, N20 1.95, N127 2.01", "H125": "H128 0.76", "N127": "H130 1.02, H129 1.02, Al6 2.01, Al1 2.02", "H128": "H125 0.76"}, "bader_charges_e": {"Al6": 2.49, "H125": -0.02, "N127": -1.65, "H128": 0.0}, "gap_eV": {"r²SCAN+rVV10": 4.43, "HSE06-D3(BJ)": 5.22}, "dipole_e_Å": 0.23, "other_bonds_since_the_reactants": "Al1–N127 formed"}, {"state": "the surface after the step", "is": "a minimum", "lengths_Å": {"N127–Al6": 2.0}, "stiff_vibrations_per_cm": [1551, 3384, 3485], "bonded_neighbours_Å": {"Al6": "N16 1.87, N17 1.88, N20 1.95, N127 2.00", "N127": "H130 1.02, H129 1.02, Al6 2.00, Al1 2.02"}, "bader_charges_e": {"Al6": 2.49, "N127": -1.66}, "gap_eV": {"r²SCAN+rVV10": 4.25, "HSE06-D3(BJ)": 5.03}, "band_edges_from_the_vacuum_eV": {"r²SCAN+rVV10": {"highest_filled": -7.56, "lowest_empty": -3.31}, "HSE06-D3(BJ)": {"highest_filled": -8.07, "lowest_empty": -3.04}}, "dipole_e_Å": 0.08, "other_bonds_since_the_reactants": "Al1–N127 formed"}, {"state": "the leaving gas", "is": "a molecule of H₂", "lengths_Å": {"H128–H125": 0.74}, "stiff_vibrations_per_cm": [4432], "bonded_neighbours_Å": {"H125": "H128 0.74", "H128": "H125 0.74"}, "bader_charges_e": {"H125": 0.0, "H128": 0.0}, "homo_lumo_gap_eV": {"r²SCAN+rVV10": 10.91, "HSE06-D3(BJ)": 11.49}}]}, "structures": {"about": "Positions in Å of the reacting groups and the atoms that hold them, with the vacuum along +z. The slab is periodic in its plane, so two bonded atoms may be printed a cell apart. The minima and saddles are r²SCAN+rVV10's.", "the path's start": "Al1 3.58 0.00 16.02; Al6 3.57 3.09 16.14; N16 4.48 1.55 15.46; N17 1.79 3.11 15.46; N20 4.48 4.64 15.47; H125 3.58 3.04 17.73; N127 3.58 0.00 17.99; H128 3.60 0.95 18.36; H129 4.40 -0.49 18.35; H130 2.75 -0.46 18.35", "the saddle": "Al1 3.56 0.08 16.10; Al6 3.57 2.99 16.02; N16 4.54 1.56 15.38; N17 1.80 3.09 15.49; N20 4.45 4.61 15.51; H125 3.77 3.79 17.88; N127 3.38 0.90 17.74; H128 3.50 3.07 18.00; H129 4.23 0.98 18.29; H130 2.62 0.65 18.37", "the path's end": "Al1 3.56 0.17 16.07; Al6 3.55 2.92 16.07; N16 4.58 1.56 15.30; N17 1.78 3.08 15.46; N20 4.43 4.58 15.57; H125 3.88 6.35 17.92; N127 3.40 1.55 17.53; H128 3.12 6.30 17.91; H129 4.27 1.55 18.07; H130 2.63 1.55 18.20"}, "run_times": ["relaxations with the learned potential PET-MAD and D3(BJ) (126 atoms): 29 s on 8 vCPUs (Intel Xeon).", "search for the step's paths with the learned potential PET-MAD and D3(BJ) (130 atoms): 879 s on 16 vCPUs (Intel Xeon).", "r²SCAN+rVV10 relaxation in our DFT code, with the learned potential PET-MAD choosing the steps, 4 runs (126 to 130 atoms): 46 to 134 s each on 16 vCPUs (AMD EPYC, Intel Xeon).", "r²SCAN+rVV10 single point in our DFT code, with a search for lower electronic states, 7 runs (126 to 130 atoms): 75 to 175 s each on 16 vCPUs (AMD EPYC, Intel Xeon).", "r²SCAN+rVV10 relaxation of a molecule in our DFT code, with the learned potential PET-MAD choosing the steps, 2 runs (2 to 4 atoms): 22 to 40 s each on 8 vCPUs (AMD EPYC, Intel Xeon).", "r²SCAN+rVV10 single point of a molecule in our DFT code, with a search for lower electronic states, 2 runs (2 to 4 atoms): 16 to 60 s each on 8 vCPUs (AMD EPYC, Intel Xeon).", "r²SCAN+rVV10 search for saddles and their ends in our DFT code, with the learned potential PET-MAD choosing the steps (130 atoms): 3,963 s on 16 vCPUs (Intel Xeon Platinum 8488C).", "rev-vdW-DF2 single point of a molecule in our DFT code, with a search for lower electronic states, 2 runs (2 to 4 atoms): 11 to 36 s each on 8 vCPUs (AMD EPYC, Intel Xeon).", "RPBE single point of a molecule in our DFT code, with a search for lower electronic states, 2 runs (2 to 4 atoms): 7 to 14 s each on 8 vCPUs (AMD EPYC, Intel Xeon).", "HSE06-D3(BJ) single point of a molecule in our DFT code, with a search for lower electronic states, 2 runs (2 to 4 atoms): 12 to 28 s each on 8 vCPUs (AMD EPYC, Intel Xeon).", "ωB97M-V single point of a molecule in our DFT code, with a search for lower electronic states, 2 runs (2 to 4 atoms): 30 to 97 s each on 8 vCPUs (AMD EPYC, Intel Xeon).", "rev-vdW-DF2 single point in our DFT code, with a search for lower electronic states (126 atoms): 196 s on 16 vCPUs (Intel Xeon).", "RPBE single point in our DFT code, with a search for lower electronic states (126 atoms): 199 s on 16 vCPUs (Intel Xeon).", "HSE06-D3(BJ) single point in our DFT code, with a search for lower electronic states (126 atoms): 602 s on 16 vCPUs (Intel Xeon).", "ωB97M-V single point in our DFT code, with a search for lower electronic states (126 atoms): 1,336 s on 16 vCPUs (AMD EPYC).", "rev-vdW-DF2 single points on 4 structures in our DFT code, with a search for lower electronic states (130 atoms): 393 s on 16 vCPUs (Intel Xeon).", "RPBE single points on 4 structures in our DFT code, with a search for lower electronic states (130 atoms): 281 s on 16 vCPUs (Intel Xeon).", "HSE06-D3(BJ) single points on 4 structures in our DFT code, with a search for lower electronic states (130 atoms): 3,257 s on 16 vCPUs (Intel Xeon).", "ωB97M-V single points on 4 structures in our DFT code, with a search for lower electronic states (130 atoms): 9,812 s on 16 vCPUs (Intel Xeon).", "r²SCAN+rVV10 force constants by finite differences in our DFT code, 5 runs (126 to 130 atoms): 297 to 1,278 s each on 16 vCPUs (AMD EPYC, Intel Xeon).", "r²SCAN+rVV10 force constants by finite differences in our DFT code, 2 runs (2 to 4 atoms): 49 to 68 s each on 8 vCPUs (AMD EPYC, Intel Xeon)."]}